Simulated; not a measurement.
{"subject": "MgZnO₂ with Sb on 3.12% of the Zn sites (6.6×10²⁰ cm⁻³)", "series": ["Dopants on 3.12% of the Zn sites of MgZnO₂ (6.6×10²⁰ cm⁻³)", "Sb on Zn in MgZnO₂"], "host": {"name": "MgZnO₂", "space_group": "Pmc2_1", "conventional_vectors_ang": {"a": [-3.265, 0.0, 0.0], "b": [0.0, 5.614, 0.0], "c": [0.0, 0.0, -5.153]}, "about": "Its lattice was relaxed beforehand in our DFT code, with r²SCAN. It's an ordered model of an alloy whose real crystals are usually disordered.", "conduction_edge_at": "Γ", "valence_edge_at": "Γ"}, "cell": {"about": "One neutral dopant in a periodic cell with the undoped lattice, so the dopants form an ordered array, all of them substitutional, with no pairs, clusters or compensating defects. It doesn't show whether so much can be dissolved, or how much of it would be active in a real sample. In particular, one neutral dopant can't form a negative DX centre by taking another's electron.", "formula": "Mg32Zn31O64Sb", "nearest_dopants_apart_ang": 12.2, "vectors_ang": [[6.529, 0.0, 10.305], [6.529, 0.0, -10.305], [6.529, 11.228, 0.0]]}, "structure": {"method": "r²SCAN in VASP 6.6.1 (our patched build), on a k-mesh of 3×3×3, through Γ, with our own optimiser. PBEsol first relaxed 6 starts with no symmetry in a cell of 64 atoms: the dopant on its site, with its neighbours moved out or in, with a bond broken in either of two ways, and shaken. r²SCAN then relaxed the lowest few there, each with the symmetry that it nearly had, and the best once more with no symmetry and a bond stretched. That search was repeated in a cell of 32 atoms, where free electrons cost more, and its best form, if new, was tried too. The lowest, and up to five others that might be lower at this concentration, were then relaxed in this cell. A form with less symmetry is taken only if it's lower by about 0.03 eV. In r²SCAN, a dopant whose valence differs from the replaced atom's began with a moment, and unless one is given lost it, or was lower without it. A hybrid's own relaxation, which wasn't run, might trap a carrier that this leaves free.", "known_error": "The search can miss a lower form for a dopant with two or more spare electrons. ", "site": "Zn site, beside 4 O", "point_group": "m", "keeps_the_site's_symmetry": true, "dopant's_move_ang": 0.07, "bonds_ang": ["O 2.136", "O 2.136", "O 2.141", "O 2.147"], "the_replaced_atom's_bonds_ang": ["O 1.972", "O 1.983", "O 1.983", "O 1.991"], "atoms_near_the_dopant_ang": ["Sb 0.000 0.000 0.000", "O -1.752 -1.064 0.600", "O 1.752 -1.064 0.600", "O 0.000 -0.049 -2.140", "O 0.000 2.064 0.592", "O 0.000 -0.038 3.023", "Zn 0.000 1.914 2.623", "Mg -1.677 -0.982 2.604", "Mg 1.677 -0.982 2.604", "Zn 0.000 1.916 -2.702", "Mg -1.679 2.859 -0.062", "Mg 1.679 2.859 -0.062", "Mg -1.670 -0.979 -2.711", "Mg 1.670 -0.979 -2.711", "Zn 3.348 -0.014 -0.084", "Zn -3.348 -0.014 -0.084", "Mg -1.663 -2.935 -0.066", "Mg 1.663 -2.935 -0.066", "O 3.253 1.857 0.509", "O -3.253 1.857 0.509", "O 0.000 -3.754 0.534", "O -1.624 2.802 -2.025", "O 1.624 2.802 -2.025", "O -1.627 -2.809 -2.023", "O 1.627 -2.809 -2.023", "O 3.256 -0.044 -2.064", "O -3.256 -0.044 -2.064"], "other_forms": [{"energy_over_it_eV": 0.0, "site": "Zn site, beside 4 O", "point_group": "m", "keeps_the_site's_symmetry": true, "dopant's_move_ang": 0.09, "bonds_ang": ["O 2.118", "O 2.118", "O 2.143", "O 2.179"]}], "notes": ["Another site or form lies close, and the other methods might prefer it."]}, "lattice_strain": {"method": "r²SCAN in VASP 6.6.1 (our patched build): the doped cell's stress, less the undoped cell's and corrected for the plane waves' cutoff and the forces left on its atoms, over the host's stiffness. This is the strain that would free the cell, to first order, averaged over the dopant's orientations. It includes the free carriers' own effect. The bands below are at the undoped lattice, and the gap's further change is the undoped host's under this strain, in r²SCAN.", "known_error": "Against measured lattices, for 17 dopants in Si, Ge, diamond, GaAs, GaSb and two oxides, the median error in the strain over the dopants' density was 0.25 Å³, or 9%, with every sign right, which passed our check. In those oxides, Nb's in SrTiO₃ was 1% too large, and Sn's in In₂O₃ 37% too small. It has no layered host.", "mean_linear_strain_percent": 0.355, "by_axis_percent": {"along a": 0.289, "along b": 0.455, "along c": 0.322}, "linear_strain_over_the_dopants'_density_ang3": 5.37, "gap's_further_change_eV": -0.035}, "bands": {"method": "Each method is a self-consistent run in VASP 6.6.1 (our patched build) on the structure above, with a Gaussian smearing of 0.08 eV and no spin–orbit coupling. Our own script unfolds its orbitals by projecting them on the host's Bloch states. A doped cell's band edge is where most of the weight of the host's edge state has gone, so the dopant's own states may lie in the gap beyond it. Where the dopant splits degenerate states, an edge or valley is the mean of those that fold onto one k-point of the cell. Changes are from the same cell with no dopant, and an edge's own shift is against the mean potential at the cores of the host's atoms beyond the dopant's neighbours. A share on an atom is that of the weight within all the atoms' spheres. Carriers count as free where over half of their orbital (or 35%, if that gives a whole number of them) lies on the host's few states nearest the edge, or nearly all on its nearest dozen, and the edge itself holds some. Two filled orbitals that share one such state evenly count as one. The plane waves reach 430 eV, with the PAW files Mg_GW, O_GW, Sb_GW and Zn_GW. The undoped host's Fermi surface for that many carriers comes from fine k-meshes of its primitive cell, in the same method, at 0 K, and gives the rigid bands' values. The unfolded band's shift and slope at one pair of k-points then give the values with the dopant, and those with the same carriers in a uniform background in its place. Those points lie away from the array's Bragg planes, on HSE06's surface for the nearest of 0.5, 1, 2 or 3 carriers in the cell. An ordered array also slows an orbital just by mixing in the host's states that it folds nearby, as a random alloy wouldn't. So the slope is divided by that which the same mixture of up to 14 of the nearest would have in the rigid bands. The Fermi level and the edges keep the array's repulsion between those states, except among nearly level ones, whose mean is taken. The optical mass is ne²/ε₀ωp², with ωp unscreened, so a measured plasma edge lies lower by about √ε∞. It has no enhancement by phonons. None of these functionals has the carriers' dynamical screening, which narrows a real doped crystal's gap, and only the hybrid has part of their exchange. The absorption edge is the lowest vertical transition that the carriers don't block, whether or not it's allowed, with no excitons or band tails. The band that holds no carriers is taken to shift as its edge does. The array folds host states near the conduction edge onto each other, and the dopant's self-consistent potential mixes them. The scattering potential is the root-mean-square matrix element between those that first become nearly level, about 0.78 eV from the edge and 0.56 Å⁻¹ apart, times the cell's volume. Where a second band is nearly level at the same wavevector, the mean includes the element with it too, which may be zero by symmetry. In the Born approximation the rate of scattering between them goes as its square. It isn't a mobility, and says nothing of scattering between other states. It's left out where the dopant mixes them strongly with further levels. Levels are from the doped cell's valence edge, and their ranges are over the k-points that were run. The dopant's own are the states with over a quarter of their weight on it, within the energies that were looked at.", "known_error": "The masses missed our check against measured plasma energies: for 10 pairs of host and dopant, HSE06's median error was 32%, and the meta-GGAs' 19 to 34%. In HSE06, Mo in In₂O₃ got no mass, and counts as a miss. P in Ge was within 1%, Sn in In₂O₃ about 10% too light, C in GaAs 45% too heavy, and Nb in SrTiO₃ 65% too light. Two labs' masses for Al in ZnO themselves differ by a factor of 1.8. The rise of the absorption edge, or of the Fermi level over the valence edge, missed our check: for 10 donors in oxides and GaN, HSE06's was always above the measured one, by a median of 0.24 eV, or 82%, and the meta-GGAs' by 0.23 to 0.29 eV. It had the right order in 39 of the 41 pairs of one lab's samples that differ by over 0.05 eV. The gap's narrowing by carriers missed our check: for Si in β-Ga₂O₃ and Zn in GaAs, HSE06 gave only about 12% of that inferred from measurements, and the meta-GGAs about 5%. Which of a dopant's carriers are bound, and its own levels, weren't checked against measurements, and one dopant in a cell can't be a mixture of charge states. Mo on 6.25% of In₂O₃'s In sites has no free electrons here in HSE06, though measured Mo-doped films have 2 to 5×10²⁰ cm⁻³. In our tests on F in ZnO and Al in Si, a cutoff of 620 eV with finer grids moved the meta-GGAs' change of gap, Fermi level and mass by at most 1%. For Al in 54 atoms of Si, a finer k-mesh moved HSE06's by 3%, 1% and under 1%. The array's shape matters. For 147 dopants in two shapes of cell, scaled to one concentration, r²SCAN's change of gap differed by a median of 0.012 eV (28% of it), and for one in ten by over 0.04 eV, or more than its own size. Between two shapes of cell, for 120 donors and acceptors in r²SCAN, the dopant's effect on the Fermi level differed by a median of 0.006 eV (2% of its depth), and for one in ten by over 0.04 eV (9%). Its effect on the mass differed by under 4% of the mass for nine in ten.", "r²SCAN, a meta-GGA": {"k_mesh": "3×3×3, through Γ", "spin": "It was run without spin.", "outcome": "Each dopant gives 1 free electron to the host's conduction band, or 6.6×10²⁰ cm⁻³.", "undoped_gap_eV": 2.659, "gap_change_eV": 0.241, "conduction_edge": {"shift_eV": 0.225, "weight_kept_percent": 80, "on_the_dopant_percent": 6.4, "split_between": [{"shift_eV": -1.565, "weight_percent": 19}, {"shift_eV": 0.225, "weight_percent": 80}]}, "valence_edge": {"shift_eV": -0.016, "weight_kept_percent": 94, "on_the_dopant_percent": 0.0, "split_between": [{"shift_eV": -0.079, "weight_percent": 33}, {"shift_eV": 0.029, "weight_percent": 58}]}, "free_electrons": {"with_the_dopant": {"fermi_level_above_the_conduction_edge_eV": 0.581, "fermi_level_above_the_valence_edge_eV": 3.48, "absorption_edge's_rise_eV": 0.827, "optical_mass_in_electron_masses": 0.489, "unscreened_plasma_energy_eV": 1.37}, "undoped_in_a_uniform_background": {"gap_change_eV": -0.014, "fermi_level_above_the_conduction_edge_eV": 0.754, "absorption_edge's_rise_eV": 0.745, "optical_mass_in_electron_masses": 0.438, "unscreened_plasma_energy_eV": 1.44}, "undoped_with_rigid_bands": {"fermi_level_above_the_conduction_edge_eV": 0.752, "absorption_edge's_rise_eV": 0.757, "optical_mass_in_electron_masses": 0.438, "optical_mass_by_axis": {"along a": 0.429, "along b": 0.448, "along c": 0.439}, "unscreened_plasma_energy_eV": 1.44, "states_at_the_fermi_level_per_eV_cm3": 1.6e+21}, "rigid_bands'_change_with_spin_orbit_coupling": {"fermi_level's_depth_eV": 0.0, "optical_mass_percent": 0}}, "band_at_the_fermi_surface": {"slope_over_the_undoped_band's": 0.9, "with_only_the_seven_nearest_put_down_to_the_array": 0.88, "with_the_array's_own_slowing": 0.78, "weight_kept_percent": 85, "on_the_dopant_percent": 4.8, "mostly_in_its_shell": "p", "on_the_replaced_atom_when_undoped_percent": 1.0}, "scattering_potential_for_electrons_eV_ang3": 180.0, "impurity_bands_in_the_gap": [{"mean_eV": 1.21, "range_eV": [1.11, 1.24], "filled_percent": 100, "on_the_dopant_percent": 29, "on_its_neighbours_percent": 57, "can_hold_electrons": 2}], "dopant's_own_levels": [{"shell": "s", "lies": "in the gap", "mean_eV": 1.21, "range_eV": [1.11, 1.24], "filled_percent": 100, "on_the_dopant_percent": 29}, {"shell": "p", "lies": "in the conduction band", "mean_eV": 4.5, "range_eV": [4.2, 4.91], "filled_percent": 0, "on_the_dopant_percent": 37}], "energies_looked_at_eV": [-1.2, 6.4]}, "TASK, a meta-GGA made for band gaps": {"k_mesh": "3×3×3, through Γ", "spin": "It was run without spin.", "outcome": "Each dopant gives 1 free electron to the host's conduction band, or 6.6×10²⁰ cm⁻³.", "undoped_gap_eV": 3.782, "gap_change_eV": 0.149, "conduction_edge": {"shift_eV": 0.134, "weight_kept_percent": 88, "on_the_dopant_percent": 3.4, "split_between": [{"shift_eV": -2.491, "weight_percent": 11}, {"shift_eV": 0.134, "weight_percent": 87}]}, "valence_edge": {"shift_eV": -0.015, "weight_kept_percent": 94, "on_the_dopant_percent": 0.0, "split_between": [{"shift_eV": -0.075, "weight_percent": 35}, {"shift_eV": 0.031, "weight_percent": 57}]}, "free_electrons": {"with_the_dopant": {"fermi_level_above_the_conduction_edge_eV": 0.533, "fermi_level_above_the_valence_edge_eV": 4.463, "absorption_edge's_rise_eV": 0.686, "optical_mass_in_electron_masses": 0.551, "unscreened_plasma_energy_eV": 1.29}, "undoped_in_a_uniform_background": {"gap_change_eV": -0.048, "fermi_level_above_the_conduction_edge_eV": 0.691, "absorption_edge's_rise_eV": 0.648, "optical_mass_in_electron_masses": 0.456, "unscreened_plasma_energy_eV": 1.41}, "undoped_with_rigid_bands": {"fermi_level_above_the_conduction_edge_eV": 0.687, "absorption_edge's_rise_eV": 0.691, "optical_mass_in_electron_masses": 0.458, "optical_mass_by_axis": {"along a": 0.446, "along b": 0.473, "along c": 0.458}, "unscreened_plasma_energy_eV": 1.41, "states_at_the_fermi_level_per_eV_cm3": 1.6e+21}}, "band_at_the_fermi_surface": {"slope_over_the_undoped_band's": 0.83, "with_only_the_seven_nearest_put_down_to_the_array": 0.81, "with_the_array's_own_slowing": 0.71, "weight_kept_percent": 80, "on_the_dopant_percent": 9.2, "mostly_in_its_shell": "p", "on_the_replaced_atom_when_undoped_percent": 1.1}, "scattering_potential_for_electrons_eV_ang3": 180.0, "impurity_bands_in_the_gap": [{"mean_eV": 1.37, "range_eV": [1.31, 1.39], "filled_percent": 100, "on_the_dopant_percent": 30, "on_its_neighbours_percent": 59, "can_hold_electrons": 2}], "dopant's_own_levels": [{"shell": "s", "lies": "in the gap", "mean_eV": 1.37, "range_eV": [1.31, 1.39], "filled_percent": 100, "on_the_dopant_percent": 30}, {"shell": "p", "range_at_its_few_k_points_eV": [4.91, 5.74], "on_the_dopant_percent": 40}], "energies_looked_at_eV": [-1.1, 7.4], "notes": ["Its k-mesh is too coarse to give a wide band's mean level or filling, and may part one such band into several entries."]}, "LAK, a meta-GGA made for gaps and bonding": {"k_mesh": "3×3×3, through Γ", "spin": "It was run without spin.", "outcome": "Each dopant gives 1 free electron to the host's conduction band, or 6.6×10²⁰ cm⁻³.", "undoped_gap_eV": 2.854, "gap_change_eV": 0.242, "conduction_edge": {"shift_eV": 0.227, "weight_kept_percent": 82, "on_the_dopant_percent": 6.1, "split_between": [{"shift_eV": -1.688, "weight_percent": 17}, {"shift_eV": 0.227, "weight_percent": 82}]}, "valence_edge": {"shift_eV": -0.015, "weight_kept_percent": 94, "on_the_dopant_percent": 0.0, "split_between": [{"shift_eV": -0.076, "weight_percent": 34}, {"shift_eV": 0.031, "weight_percent": 57}]}, "free_electrons": {"with_the_dopant": {"fermi_level_above_the_conduction_edge_eV": 0.576, "fermi_level_above_the_valence_edge_eV": 3.672, "absorption_edge's_rise_eV": 0.821, "optical_mass_in_electron_masses": 0.491, "unscreened_plasma_energy_eV": 1.36}, "undoped_in_a_uniform_background": {"gap_change_eV": -0.004, "fermi_level_above_the_conduction_edge_eV": 0.741, "absorption_edge's_rise_eV": 0.74, "optical_mass_in_electron_masses": 0.44, "unscreened_plasma_energy_eV": 1.44}, "undoped_with_rigid_bands": {"fermi_level_above_the_conduction_edge_eV": 0.74, "absorption_edge's_rise_eV": 0.744, "optical_mass_in_electron_masses": 0.44, "optical_mass_by_axis": {"along a": 0.431, "along b": 0.449, "along c": 0.441}, "unscreened_plasma_energy_eV": 1.44, "states_at_the_fermi_level_per_eV_cm3": 1.6e+21}}, "band_at_the_fermi_surface": {"slope_over_the_undoped_band's": 0.9, "with_only_the_seven_nearest_put_down_to_the_array": 0.88, "with_the_array's_own_slowing": 0.78, "weight_kept_percent": 85, "on_the_dopant_percent": 4.9, "mostly_in_its_shell": "p", "on_the_replaced_atom_when_undoped_percent": 1.0}, "scattering_potential_for_electrons_eV_ang3": 180.0, "impurity_bands_in_the_gap": [{"mean_eV": 1.27, "range_eV": [1.18, 1.3], "filled_percent": 100, "on_the_dopant_percent": 30, "on_its_neighbours_percent": 56, "can_hold_electrons": 2}], "dopant's_own_levels": [{"shell": "s", "lies": "in the gap", "mean_eV": 1.27, "range_eV": [1.18, 1.3], "filled_percent": 100, "on_the_dopant_percent": 30}, {"shell": "p", "lies": "in the conduction band", "mean_eV": 4.72, "range_eV": [4.4, 5.12], "filled_percent": 0, "on_the_dopant_percent": 37}], "energies_looked_at_eV": [-1.1, 6.6]}, "no_result": {"HSE06": "It wasn't run in this cell."}, "agreement": "The methods agree on the number of free carriers. At the undoped lattice the gap widens in r²SCAN, TASK and LAK. Against the rigid bands', the optical mass rises in r²SCAN, TASK and LAK."}, "run_times": ["PBEsol relaxation of a doped cell in VASP, 12 runs (32 to 64 atoms): 61 to 776 s each on 8 vCPUs (AMD EPYC, Intel Xeon).", "r²SCAN relaxation of a doped cell in VASP, 12 runs (32 to 128 atoms): 1,142 to 11,745 s each on 32 vCPUs (AMD EPYC, Intel Xeon).", "r²SCAN relaxation of a doped cell in VASP, 4 runs (32 atoms): 2,109 to 3,004 s each on 16 vCPUs (AMD EPYC, Intel Xeon).", "r²SCAN bands of the doped cell in VASP (128 atoms): 1,661 s on 32 vCPUs (Intel Xeon).", "r²SCAN bands of the undoped cell in VASP (128 atoms): 1,549 s on 32 vCPUs (Intel Xeon).", "r²SCAN bands of the undoped cell with carriers in a uniform background in VASP (128 atoms): 1,183 s on 32 vCPUs (AMD EPYC).", "TASK bands of the doped cell in VASP (128 atoms): 1,157 s on 32 vCPUs (AMD EPYC).", "TASK bands of the undoped cell in VASP (128 atoms): 2,037 s on 32 vCPUs (AMD EPYC).", "TASK bands of the undoped cell with carriers in a uniform background in VASP (128 atoms): 1,619 s on 32 vCPUs (AMD EPYC).", "LAK bands of the doped cell in VASP (128 atoms): 2,079 s on 32 vCPUs (AMD EPYC).", "LAK bands of the undoped cell in VASP (128 atoms): 1,264 s on 32 vCPUs (AMD EPYC).", "LAK bands of the undoped cell with carriers in a uniform background in VASP (128 atoms): 1,695 s on 32 vCPUs (Intel Xeon).", "r²SCAN stress of the doped cell in VASP (128 atoms): 2,378 s on 32 vCPUs (Intel Xeon).", "r²SCAN stress of the undoped cell in VASP (128 atoms): 3,729 s on 32 vCPUs (AMD EPYC)."]}